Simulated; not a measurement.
{"formula": "Sc2ZrAl", "space_group": "I4/mmm", "property": "orbital make-up of the electronic states", "method": {"name": "r²SCAN, with Löwdin's projections of the states", "program": "our DFT code", "known_error": "In our tests on 61 crystals, our DFT code and VASP agreed within 0.05 eV on a centre and 1 point on a share nine times in ten, but another choice of orbitals often changes a share by 10 to 60% of itself, and typically moves a centre by 0.1 eV, or by 0.3 for an early metal's d and 0.7 for a metal's p."}, "notes": ["Our DFT code projects the states on free atoms' orbitals, made orthogonal by Löwdin's method, and our own script averages over energy, so counts and shares are approximate.", "A shell's centre is the mean energy of the middle 80% of its filled states, over all its element's atoms, and its marks are the means around their 10% and 90% points. Its count includes its share of the bonds, so a formally empty shell has one too.", "Energies are from the Fermi level, and states are counted down to −17 eV. A shell may have gaps between its marks, so its centre is a mean and needn't be a level. Weight in a distant band can pull a mark far out, and the centre too.", "Densities of states are of both spins, and are converged to about 5%, except beside narrow peaks and in dips. Those at the Fermi level are averaged over about 0.1 eV, so beside a steep edge they take in its tail.", "The rest of the states lies in shells that aren't named, such as most elements' outer s, or in no orbital, as between the atoms. Most metals' empty p shells aren't projected on, so their neighbours' counts and shares take in part of that weight.", "The d shell of Sc is wide enough to take in part of the neighbours' states, so its weight in the filled states and at the Fermi level can be too high."], "caution": "The crystal's structure or ground state is in some doubt; see the notes after the results.", "values": {"filled_shells": {"Sc 3d": {"electrons_per_atom": 1.9, "centre_eV": -1.14, "lower_mark_eV": -3.1, "upper_mark_eV": -0.2}, "Zr 4d": {"electrons_per_atom": 3.2, "centre_eV": -1.3, "lower_mark_eV": -3.3, "upper_mark_eV": -0.4}, "Al 3p": {"electrons_per_atom": 2.6, "centre_eV": -2.04, "lower_mark_eV": -3.6, "upper_mark_eV": -0.8}}, "states_at_the_fermi_level_per_eV_per_atom": 1.06, "mean_states_per_eV_per_atom_in_ranges_from_the_fermi_level": {"−1.5 to 0 eV": 1.05, "−0.3 to 0 eV": 0.86, "0 to 0.3 eV": 0.9, "0 to 1.5 eV": 1.04}, "shares_at_the_fermi_level_percent": {"Sc 3d": 51, "Zr 4d": 31, "Al 3p": 6, "the rest": 13}, "states_at_the_fermi_level_per_eV_per_atom_of_its_element": {"Sc 3d": 1.07, "Zr 4d": 1.31, "Al 3p": 0.25}}, "structure": {"cell": {"a": 4.286, "c": 9.327}, "sites": [["Sc", "4d", 0, 0.5, 0.25], ["Zr", "2a", 0, 0, 0], ["Al", "2b", 0, 0, 0.5]], "relaxed_in": "r²SCAN", "starting_structure": "a calculated one from the Alexandria database"}, "ground_state": {"method": "r²SCAN", "program": "our DFT code", "energy_above_hull_meV_per_atom": 75, "magnetic_order": "antiferromagnetic"}, "notes_on_the_results": {"notes": ["Within 1.5 eV of the Fermi level the density of states, per eV and atom and averaged over about 0.1 eV, is highest (1.50) at −0.90 eV. Within 1.5 eV of the Fermi level it is lowest (0.78) at −0.20 eV.", "The remaining notes are on the crystal's structure and ground state.", "DFT often gives a metal weak moments that the real one lacks, so this one's may not be real."]}, "run_times": {"this_property": ["Our DFT code, r²SCAN single point with density of states (8 atoms, 256 k-points, 1,575-point k-mesh for the density of states, spin-polarised): 18 s on 16 vCPUs (Intel Xeon)."]}}